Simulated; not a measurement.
{"formula": "Cd2AsCl", "space_group": "Pmma", "property": "effective masses", "method": {"name": "r²SCAN+rVV10 without spin–orbit coupling or phonons, as the bare bands' conductivity masses, averaged over each edge's carriers at 300 K", "program": "The DFT code and BoltzTraP2 26.3.1", "known_error": "In our tests against HSE06 with spin–orbit coupling, r²SCAN's mean masses were 8% off for the electrons of 12 semiconductors and 13% off for the holes of nine, which were mostly too light."}, "notes": ["A carrier's mass is the harmonic mean over directions.", "The distance to the next band is the least at one k-point, among the states within 0.1 eV of the edge.", "Coordinates of k are in the reciprocal axes of the conventional cell.", "The remaining notes are on the crystal's structure and ground state.", "The gap in r²SCAN+rVV10 is typically 20 to 30% too narrow, by our tests."], "structure": {"cell": {"a": 10.899, "b": 4.663, "c": 8.987}, "sites": [["Cd", "2a", 0, 0, 0], ["Cd", "2e", 0.25, 0, 0.3047], ["Cd", "4j", 0.079, 0.5, 0.7092], ["As", "4i", 0.0193, 0, 0.2797], ["Cl", "2f", 0.25, 0.5, 0.5008], ["Cl", "2f", 0.25, 0.5, 0.9234]], "relaxed_in": "r²SCAN+rVV10", "starting_structure": "a calculated one, made by putting other elements into a structure from the Materials Project or the Crystallography Open Database and relaxing it with the learned potential PET-OMat"}, "values": {"electron_mass_mₑ": 0.17, "electron_masses_by_direction_mₑ": {"along b": 0.12, "along a": 0.2, "along c": 0.24}, "electron_density_of_states_mass_mₑ": 0.17, "effective_density_of_conduction_states_at_300_K_per_cm3": 1.8e+18, "conduction_bottom_at": "Γ", "distance_to_the_next_conduction_band_eV": 1.29, "hole_mass_mₑ": 0.58, "hole_masses_by_direction_mₑ": {"along c": 0.23, "along b": 2.1, "along a": 2.9}, "hole_density_of_states_mass_mₑ": 1.0, "effective_density_of_valence_states_at_300_K_per_cm3": 2.7e+19, "valence_top_at": "zone-boundary point k = (0, 0.5, 0)", "distance_to_the_next_valence_band_eV": 0.05}, "ground_state": {"method": "r²SCAN+rVV10", "program": "dft", "energy_above_hull_meV_per_atom": 43, "magnetic_order": "none"}, "run_times": {"this_property": ["r²SCAN+rVV10 single point with band energies, 6 runs (16 atoms, 24 k-points): from 15 s (bands at 258 k-points) to 59 s (bands at 320 k-points) on 16 vCPUs, summing to 3.8 min.", "BoltzTraP2, band interpolation and Boltzmann transport (16 atoms, 6 bands, 643 irreducible k-points): 10 s on 4 vCPUs (Intel Xeon).", "Together these used 61 vCPU-minutes."]}}